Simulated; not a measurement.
{"formula": "GaN", "space_group": "P6_3mc", "property": "the elastic constants, and the bulk, shear and Young's moduli", "method": {"name": "small strains, starting from the crystal as relaxed in MS2", "program": "VASP 6.6.1", "run_in": "MS2", "as_run": ["VASP strained the relaxed crystal, in MS2."], "in_general": "The cell is strained slightly along each independent direction, its atoms are relaxed, and the elastic constants are read from the stresses, in the ground state's own method and magnetic order. The moduli are Hill's means for a dense polycrystal at 0 K. They say how a perfect crystal gives at first, and nothing of when it yields or breaks. Our DFT code, VASP or ABINIT gives the forces and stresses, and our own scripts fit the constants to them. Outside our DFT code they also relax the atoms, and they correct VASP's stress for its cutoff."}, "notes": ["VASP strained the relaxed crystal, in MS2."], "structure": {"cell": {"a": 3.191, "c": 5.195}, "sites": [["Ga", "2b", "1/3", "2/3", 0], ["N", "2b", "1/3", "2/3", 0.3767]], "relaxed_in": "MS2", "starting_structure": "a calculated one from the Materials Project"}, "values": {"bulk_modulus_in_GPa": 192, "shear_modulus_in_GPa": 107, "Young's_modulus_in_GPa": 270}, "notes_on_the_results": {"notes": ["Elastic constants in GPa (atoms relaxed under strains of about 1%, x along a and y in the plane of a and b): C₁₁ = 349, C₁₂ = 132, C₁₃ = 97.1, C₃₃ = 378, C₄₄ = 90.8.", "A polycrystal, by Hill's mean: bulk modulus 192 GPa, shear modulus 107 GPa, Young's modulus 270 GPa, Poisson's ratio 0.27."]}, "run_times": {"this_calculation": ["The learned potential PET-OMat, finite-difference Hessian to precondition DFT's relaxation, 4 runs (4 atoms): 8 to 10 s each on 4 vCPUs (AMD EPYC), summing to 35 s.", "VASP, MS2 relaxation in a fixed cell for the elastic constants, 2 runs (4 atoms, 486 k-points): 89 s (2 steps) and 2.0 min (3 steps) on 4 vCPUs (Intel Xeon).", "VASP, MS2 relaxation in a fixed cell for the elastic constants, 2 runs (4 atoms, 486 k-points): 2.0 min (3 steps) and 2.8 min (4 steps) on 16 vCPUs.", "Together these used 93 vCPU-minutes."]}}